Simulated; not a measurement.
{"formula": "RbAuUSe3", "space_group": "Cmcm", "property": "core-level binding energy in X-ray photoemission", "of": {"line": "Rb 3d5/2"}, "method": {"name": "HSE06 without the valence electrons' spin–orbit coupling, with a core electron taken out of one atom in a supercell of 36 atoms, and the valence electrons relaxed (ΔSCF)", "program": "dft", "known_error": "In our tests without moments, this calculation in HSE06 put 15 measured lines of elements past Ti too low by 0.4 to 2.8 eV, so only differences between one element's crystals should be set against measurements."}, "notes": ["The spins were started in the crystal's ferromagnetic order.", "Counted from the valence band's top, an energy tells as much of that top as of the atom's charge, and a spectrum that is counted from the Fermi level would lie higher.", "The energies are the calculation's own, with no measured line to set their scale. In the supercell, the DFT code's search for a lower state of the electrons was off. Satellites, vibrations and surfaces are left out.", "The remaining notes are on the crystal's structure and ground state.", "A partly filled 5f shell has several states in r²SCAN, and a calculation can end in one that is up to 0.1 eV per atom above the lowest, with another gap and another ranking of the magnetic orders.", "The ground state's moments on uranium are the spins alone, without the orbital moments that spin–orbit coupling brings. The real moments on uranium, and their order, may be quite different, or they may vanish.", "r²SCAN puts the filled 5f levels of uranium too high and the empty ones too low, so the real gap may be much wider than r²SCAN's.", "The ground state leaves out spin–orbit coupling, which may narrow its gap.", "r²SCAN+rVV10 can choose the wrong magnetic order, or give one to a crystal that really has none."], "caution": "The crystal's structure or ground state is in some doubt; see the notes after the results.", "values": {"binding_energy_from_the_valence_band_top_eV": 108.11, "counted_from": "the valence band's top"}, "structure": {"cell": {"a": 4.171, "b": 15.013, "c": 10.738}, "sites": [["Rb", "4c", 0, 0.2517, 0.25], ["Au", "4c", 0, 0.5442, 0.25], ["U", "4a", 0, 0, 0], ["Se", "4c", 0, 0.9336, 0.25], ["Se", "8f", 0, 0.3707, 0.5438]], "relaxed_in": "r²SCAN+rVV10", "starting_structure": "a calculated one from the Materials Project"}, "ground_state": {"method": "r²SCAN+rVV10", "program": "dft", "energy_above_hull_meV_per_atom": 0, "magnetic_order": "ferromagnetic", "kind_of_order_is_decided_in_this_method": false}, "notes_on_the_results": {"notes": ["The same calculation in plain r²SCAN gives 109.98 eV. Part of that difference is the core's own, and alike in all of the element's crystals.", "The hole leaves the supercell charged. The DFT code adds 0.28 eV for its periodic images, with the electrons' permittivity of 5.1 to 8.8 that it gives in PBEsol+U.", "The remaining notes are on the crystal's structure and ground state.", "The magnetic order is undecided, since the lowest states are too close to rank with confidence.", "The magnetic order is in doubt, since the runs that ranked the orders may have filled the orbitals differently."]}, "run_times": {"this_property": ["HSE06 single point (12 atoms, 24 k-points, spin-polarised): 14 min on 16 vCPUs (AMD EPYC).", "PBEsol+U DFPT permittivity and Born charges with their ground state (12 atoms, 120 k-points, 672-point k-mesh for the field's response in a reduced basis, spin-polarised): 22 min on 32 vCPUs (AMD EPYC).", "pydefect, image-charge correction: 1 s on 4 vCPUs (AMD EPYC).", "HSE06 ΔSCF core-level binding energy from a ground state and a core-hole run (36 atoms, 8 k-points, spin-polarised): 4.2 h on 32 vCPUs (AMD EPYC).", "r²SCAN+rVV10 single point (12 atoms, 24 k-points, spin-polarised): 32 s on 4 vCPUs (AMD EPYC).", "r²SCAN single point (12 atoms, 24 k-points, spin-polarised): 34 s on 4 vCPUs (AMD EPYC).", "r²SCAN ΔSCF core-level binding energy from a ground state and a core-hole run (36 atoms, 8 k-points, spin-polarised): 4.8 min on 16 vCPUs (AMD EPYC).", "Together these used 150 vCPU-hours."]}}